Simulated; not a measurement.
{"formula": "AgCd2AlO4", "space_group": "I-42m", "property": "band gap under pressure", "method": {"name": "r²SCAN, from cells of slightly less and more volume with the shape and atoms relaxed, at 0 K", "program": "dft", "known_error": "In our tests of r²SCAN on nine mostly stiff crystals without moments, the gap's dE/d ln V was on average 1.0 eV from the measured one and its dE/dP 7 meV per GPa, though a soft crystal's error per GPa can be many times that."}, "notes": ["The remaining notes are on the crystal's structure and ground state.", "r²SCAN puts Cu's and Ag's filled d levels too high, so such a compound's gap is typically 0.8 to 1.5 eV too narrow, and can close."], "caution": "Some of these results are doubtful; see the notes after them.", "values": {"gap_slope_with_pressure_meV_per_GPa": 5.8, "gap_slope_with_log_volume_eV": -0.63, "least_direct_gap_slope_with_log_volume_eV": -1.16, "hydrostatic_bulk_modulus_GPa": 108}, "structure": {"cell": {"a": 5.115, "c": 8.757}, "sites": [["Ag", "2a", 0, 0, 0], ["Cd", "4d", 0, 0.5, 0.25], ["Al", "2b", 0, 0, 0.5], ["O", "8i", 0.2011, 0.2011, 0.3854]], "relaxed_in": "r²SCAN", "starting_structure": "a calculated one from the Alexandria database"}, "ground_state": {"method": "r²SCAN", "program": "dft", "energy_above_hull_meV_per_atom": 93, "band_gap_eV": 0.28, "magnetic_order": "none"}, "notes_on_the_results": {"notes": ["With 1% less and more volume (steps of 0.01 in ln V), and the shape and atoms relaxed, the pressure changes by +1.09 and −1.07 GPa, which is a bulk modulus of 108 GPa. Each 1% of volume changes a by 0.07% and c by 0.87%.", "The r²SCAN gap changes by +6 meV when squeezed and by −6 meV when stretched, so dE/d ln V is −0.63 eV and dE/dP is 5.8 meV per GPa.", "The least direct gap changes by +12 meV when squeezed and by −11 meV when stretched, so its dE/d ln V is −1.16 eV and its dE/dP is 10.7 meV per GPa.", "A slope of under 1 eV in the volume is within the method's error, so even its sign is unsure."]}, "run_times": {"this_property": ["r²SCAN relaxation in a fixed cell, 7 runs (8 atoms, 300 k-points): from 21 s (1 step) to 42 s (3 steps) on 4 vCPUs, summing to 3.4 min.", "r²SCAN single point with band energies, 3 runs (8 atoms, 200 k-points, bands at 114 k-points): 28 to 30 s each on 4 vCPUs (Intel Xeon), summing to 87 s.", "Together these used 19 vCPU-minutes."]}}